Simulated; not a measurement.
{"formula": "Y6PdS4", "space_group": "Cmcm", "property": "electric field gradients and quadrupole couplings", "method": {"name": "r²SCAN", "program": "dft", "known_error": "These runs use the DFT code's usual PAW data, as the ground state did."}, "notes": ["The gradients are for atoms at rest. Vzz is the tensor's principal value of largest size. A coupling is the size of eQVzz/h, for the isotope's tabulated quadrupole moment Q (Stone, IAEA, INDC(NDS)-0833, 2021). A site's number counts its element's sites in the structure's order."], "caution": "Some of these results are doubtful; see the notes after them.", "values": {"sites": {"Y1": {"Vzz_1e21_V_per_m2": -1.38, "asymmetry": 0.31}, "Y2": {"Vzz_1e21_V_per_m2": 1.15, "asymmetry": 0.47}, "Y3": {"Vzz_1e21_V_per_m2": -0.8, "asymmetry": 0.01}, "Y4": {"Vzz_1e21_V_per_m2": 3.87, "asymmetry": 0.67}, "Pd": {"Vzz_1e21_V_per_m2": null}, "S1": {"Vzz_1e21_V_per_m2": -0.53, "asymmetry": 0.44, "Vzz_axis": "at 40° to its shortest bond (to Y)", "isotope": "33S", "quadrupole_coupling_size_MHz": 0.896, "highest_NQR_line_MHz": 0.462}, "S2": {"Vzz_1e21_V_per_m2": 0.26, "asymmetry": 0.66, "Vzz_axis": "at 47° to its shortest bond (to Y)", "isotope": "33S", "quadrupole_coupling_size_MHz": 0.433, "highest_NQR_line_MHz": 0.232}}}, "structure": {"cell": {"a": 3.861, "b": 12.893, "c": 20.197}, "sites": [["Y", "4a", 0, 0, 0], ["Y", "4c", 0, 0.1727, 0.25], ["Y", "8f", 0, 0.2733, 0.5859], ["Y", "8f", 0, 0.4454, 0.1644], ["Pd", "4c", 0, 0.8357, 0.25], ["S", "8f", 0, 0.0874, 0.1235], ["S", "8f", 0, 0.3608, 0.0391]], "relaxed_in": "r²SCAN", "starting_structure": "a guess, made by putting other elements into another crystal's structure, and relaxing or resizing it with learned potentials"}, "ground_state": {"method": "r²SCAN", "program": "dft", "energy_above_hull_meV_per_atom": 0, "magnetic_order": "ferromagnetic", "kind_of_order_is_decided_in_this_method": false}, "notes_on_the_results": {"notes": ["In 10²¹ V/m², Vzz comes out as −11.5 (asymmetry 0.73) at Pd. That isn't given as a value, since it's what is left of large parts that cancel, on which our codes have disagreed.", "At S1, a coarser mesh of k-points changes the gradient by 5%.", "By Löwdin's projections in the DFT code, S1's p orbital along the axis of Vzz holds 1.58 electrons, and the two across it 1.57 each on average; S2's p orbital along the axis of Vzz holds 1.57 electrons, and the two across it 1.58 each on average. These counts move charge from anions to cations, so they compare only between sites with like neighbours, and to about 0.03 electron. In our tests an imbalance of under 0.2 electron followed the gradient poorly.", "At Y1, Y2, Y3 and Y4, a coarser mesh of k-points may change the gradient by up to a quarter, or by 0.04 × 10²¹ V/m² where it is small.", "The remaining notes are on the crystal's structure and ground state.", "The magnetic order is undecided, since a rougher run with opposed spins, which are slight within the atomic spheres, ended near or below parallel spins and wasn't followed up. DFT often gives a metal weak moments that the real one lacks, so this one's may not be real."]}, "run_times": {"this_property": ["r²SCAN single point with electric field gradients (22 atoms, 480 k-points, spin-polarised): 11 min on 16 vCPUs (Intel Xeon).", "r²SCAN single point with electric field gradients on a coarser k-mesh as a check (22 atoms, 216 k-points, spin-polarised): 3.4 min on 16 vCPUs (Intel Xeon).", "r²SCAN single point (22 atoms, 216 k-points, spin-polarised): 2.1 min on 16 vCPUs (AMD EPYC).", "r²SCAN single point (22 atoms, 216 k-points, spin-polarised): 6.9 min on 32 vCPUs (AMD EPYC).", "Together these used 8.1 vCPU-hours."]}}